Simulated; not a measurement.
{"molecule": "Mo(CO)(CNMe)", "what": "The cross section and rate for the ionisation of carbonyl(methyl isocyanide)molybdenum by electrons, with its polarisability, in the gas", "formula": "C3H3MoNO", "ligands": {"CO": "carbonyl", "CNMe": "methyl isocyanide"}, "about": "Each species is calculated as one molecule in vacuum, in its lowest form found. Molecules are chosen to fill series, and some have never been made.", "series": ["The ions of M(CO)(CNMe), in the gas", "The ions of Mo(CO)L (L neutral), in the gas", "The ions of Mo(CO)ₙ(CNMe), in the gas"], "method": {"structure": "The lowest form found of the neutral, a triplet, from starts that the learned potential OrbMol-v2 proposed. It was relaxed in ωB97X-D3(BJ), in PySCF.", "cross_section": "The binary-encounter-Bethe (BEB) model of Kim and Rudd (Phys. Rev. A 50, 3954), a formula with no fitted constant, on the binding and kinetic energies of Hartree–Fock orbitals from PySCF 2.15.1. Those are in def2-TZVP. The level with the largest share (85%) of the orbital that ωB97X-D3(BJ)'s ion lacks is moved to ωB97M-V's vertical ionisation energy, as is any that lies above that, and the others keep Hartree–Fock's energies, which are often too deep. The rates depend strongly on those levels, so they're rougher than the peak. It's the total over all the ions that a collision gives, but leaves out excitation followed by autoionisation. Orbitals of like energies are listed together. Atoms beyond Ne have that basis uncontracted, and SBKJC core potentials, after Huo and Kim (Chem. Phys. Lett. 319, 576). Ionisation from those cores is left out.", "on_G₀W₀'s_levels": "The same sum, on ωB97X-D3(BJ)'s orbitals in that basis, with their binding energies from PySCF's G₀W₀ (density-fitted, by analytic continuation), and with no level moved. Each estimates a band of the photoelectron spectrum, without spin–orbit coupling, though beyond about 20 eV a real band often breaks up into satellites. Levels that DFT puts deeper than 40 eV only keep DFT's energies, and are marked so. A level's make-up is Löwdin's, in the free atoms' orbitals. Each spin has levels of its own, which only roughly stand for the ion's multiplets.", "dipole_and_polarisability": "ωB97M-V without its VV10 term, in PySCF, with all electrons in x2c-TZVPPall and diffuse functions. The polarisability is the electronic part alone, from the dipole in small static fields."}, "checks_against_measurements": ["On 1 measured peak cross section of a transition metal's compound, BEB on Hartree–Fock's levels is off by 0.30 Å² (2.0%), but that is too few to judge. BEB on G₀W₀'s levels is off by 9.7%.", "The rates, and the cross sections away from the peak, aren't checked.", "On 23 measured first photoelectron bands of transition metals' compounds (mostly closed shells), G₀W₀ is off by a mean of 0.25 eV (2.6%) and at most 0.7 eV, which passes the limit of 5% that was set beforehand. Their deeper levels aren't checked.", "On 16 measured polarisabilities (of hydrides, halides, three metallocenes and OsO4), ωB97M-V is off by a mean of 0.31 Å³ (3.6%), which passes the limit of 6% that was set beforehand, as do its trends. It had no case like this one, so this counts as unchecked."], "doubts": ["Some of these results are doubtful; see the notes after them."], "vertical_ionisation_energy_eV": {"ωB97M-V": 6.35, "PBE0-D3(BJ)": 6.53, "r²SCAN-D4": 6.62, "B2GP-PLYP-D3(BJ)": 6.65, "CCSD(T)": 6.56}, "Hartree–Fock_orbitals_[binding_eV,kinetic_eV,electrons]": [[6.5, 42.1, 1, "moved to the ionisation energy"], [6.7, 40.6, 1], [8.4, 38.3, 1], [9.2, 51.2, 2], [9.4, 50.7, 1], [12.5, 35.5, 1], [12.6, 41.8, 1], [13.1, 39.2, 2], [14.0, 47.5, 2], [14.6, 50.5, 2], [15.2, 51.6, 1], [15.9, 53.1, 1], [16.0, 44.5, 1], [16.3, 45.6, 1], [16.8, 28.7, 3], [17.1, 31.2, 1], [18.8, 64.2, 1], [19.5, 44.7, 1], [19.5, 50.5, 1], [20.1, 57.0, 1], [27.0, 42.4, 2], [34.2, 56.6, 2], [37.3, 74.9, 1], [38.1, 76.8, 1], [45.5, 51.0, 1], [47.1, 49.1, 2], [51.4, 49.0, 3], [78.3, 32.8, 1], [81.9, 32.2, 1], [306.9, 436.1, 6], [423.9, 601.8, 2], [558.8, 794.4, 2]], "BEB_cross_section_Å²": {"8 eV": 0.45, "10 eV": 1.31, "12 eV": 2.33, "15 eV": 3.93, "20 eV": 6.95, "30 eV": 11.3, "50 eV": 14.8, "70 eV": 15.6, "100 eV": 15.2, "200 eV": 12.2, "500 eV": 7.28, "1000 eV": 4.44}, "its_peak": {"eV": 74, "Å²": 15.6}, "BEB_rate_coefficient_for_Maxwellian_electrons_m³_per_s": {"kT = 2 eV": {"value": 1.5e-15, "with_the_methods'_highest_and_lowest_ionisation_energies": [1.4e-15, 1.5e-15]}, "kT = 3 eV": {"value": 7.1e-15, "with_the_methods'_highest_and_lowest_ionisation_energies": [6.7e-15, 7.1e-15]}, "kT = 5 eV": {"value": 3.1e-14, "with_the_methods'_highest_and_lowest_ionisation_energies": [3e-14, 3.1e-14]}, "kT = 10 eV": {"value": 1.3e-13, "with_the_methods'_highest_and_lowest_ionisation_energies": [1.2e-13, 1.3e-13]}}, "on_G₀W₀'s_levels": {"G₀W₀_levels_[binding_eV,kinetic_eV,electrons,make-up]": [[6.3, 48.1, 1, "70% Mo 4d"], [6.8, 36.7, 1, "68% Mo 4d, 28% Mo 5s"], [7.0, 47.8, 2, "68% Mo 4d"], [7.2, 49.3, 1, "85% Mo 4d"], [7.5, 48.6, 1, "67% Mo 4d"], [11.8, 37.6, 1, "46% C 2p, 37% N 2p"], [11.8, 42.1, 2, "39% N 2p, 34% C 2p"], [12.1, 37.5, 1, "43% C 2p, 34% N 2p"], [12.9, 50.8, 2, "31% C 2p, 26% O 2p"], [13.4, 51.5, 4, "52% O 2p, 29% C 2p"], [14.2, 45.0, 2, "43% C 2p"], [15.6, 30.1, 4, "51% C 2p, 22% H 1s"], [16.8, 63.7, 2, "40% O 2p, 22% C 2s"], [17.6, 45.1, 2, "30% C 2p, 22% N 2p"], [23.8, 44.1, 2, "43% C 2s, 30% N 2p"], [28.8, 57.2, 2, "48% N 2s, 25% C 2s"], [32.0, 77.0, 2, "58% O 2s"], [42.5, 50.0, 2, "98% Mo 4p", "DFT's"], [43.8, 49.2, 3, "97% Mo 4p", "DFT's"], [44.4, 49.4, 1, "97% Mo 4p", "DFT's"], [70.5, 32.9, 2, "96% Mo 4s", "DFT's"], [280.9, 435.5, 6, "99% C 1s", "DFT's"], [392.5, 601.2, 2, "99% N 1s", "DFT's"], [522.8, 793.7, 2, "100% O 1s", "DFT's"]], "BEB_cross_section_Å²": {"8 eV": 0.813, "10 eV": 2.28, "12 eV": 3.56, "15 eV": 5.78, "20 eV": 9.57, "30 eV": 14.4, "50 eV": 18.1, "70 eV": 18.7, "100 eV": 18.1, "200 eV": 14.3, "500 eV": 8.42, "1000 eV": 5.11}, "its_peak": {"eV": 70, "Å²": 18.7}, "BEB_rate_coefficient_for_Maxwellian_electrons_m³_per_s": {"kT = 2 eV": 2.4e-15, "kT = 3 eV": 1.1e-14, "kT = 5 eV": 4.4e-14, "kT = 10 eV": 1.7e-13}, "agreement": "Its first level, at 6.30 eV, is 1% below ωB97M-V's vertical ionisation energy. Its peak is 20% above that on Hartree–Fock's levels, and its rate at kT = 3 eV is 53% above theirs."}, "in_ωB97M-V": {"dipole_moment_D": 3.21, "mean_polarisability_Å³": 16.6}, "atoms_in_ωB97X-D3(BJ)_Å": "Mo 0.000 0.000 0.000; C 1.019 1.369 0.776; O 1.717 2.182 1.241; C 1.816 -0.642 -0.264; N 2.951 -0.979 -0.394; C 4.295 -0.552 -0.108; H 4.790 -1.310 0.502; H 4.296 0.403 0.419; H 4.846 -0.454 -1.045", "notes_on_the_results": {"doubts": ["The quintet of Mo(CO)(CNMe) lies too close to its triplet to be sure of its spin."]}, "run_times": ["ωB97X-D3(BJ) relaxations of a neutral species, with its vibrations, and its single points in four functionals and with spin–orbit coupling, and its ions at that structure, its Hartree–Fock orbitals and its dipole in small fields, in PySCF (9 atoms): 1,612 s on 8 vCPUs (AMD EPYC).", "ωB97X-D3(BJ) single points of a neutral and its cation, with the neutral's Hartree–Fock orbitals and G0W0 levels, in PySCF (9 atoms): 125 s on 4 vCPUs (Intel Xeon)."]}